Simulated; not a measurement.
{"layers_of": "MeCp", "formula": "C6H7", "series": "Only the coverage changes.", "abbreviations": {"MeCp": "methylcyclopentadienyl, C6H7"}, "face": "Ir(111)", "about": "Part of a network of reactions for the thermal atomic layer deposition of Ir on itself. The slab was cut from the crystal at rev-vdW-DF2's lattice (a = 3.859 Å), and is 11.1 Å thick, with its lowest 67% of atoms held. In rev-vdW-DF2's tests of this slab with Cl, CO and an adatom, a finer k-mesh than the energies' moved an energy of adsorption by up to 0.02 eV (1.0%), a wider cell (where the site was the same) by 0.05 eV (2.3%), and more held layers by 0.06 eV (2.9%), where the percentages are of those energies' mean size.", "method": "Plane-wave PAW DFT in our DFT code. rev-vdW-DF2 made the structures and vibrations, from starts that learned potentials proposed, and r²SCAN+rVV10, optB88-vdW and RPBE are single points on those structures. optB88-vdW is close kin to rev-vdW-DF2, so their agreement shows little. RPBE has no dispersion, so it binds large fragments too weakly, to the slab and to each other. A star marks what is adsorbed. Energies are electronic, with no zero-point energy unless they say so. PET-MAD ran with D3 dispersion. The slab is Ir150, with its lowest 100 atoms held, in a cell of 1.61 nm² by 30 Å, with a dipole correction. Its k-mesh is 2×2 shifted for structures and 3×3 shifted for energies, which are extrapolated from a Gaussian smearing of 0.2 eV. Each energy had a search for lower electronic states. rev-vdW-DF2's also tested for a magnet, and the other methods have spin only where it found one. Each layer is the lowest that was found with every copy whole and touching the slab, and with no atom of the slab over about 1.8 Å from its site. It has to repeat with the cell, so an order that doesn't fit is missed. Copies may not come within bonding distance, of about 1.25 single bonds, except by metal, Si or B atoms, or as bare P. Nothing here tests a layer against breaking up, or against a compound of the film. The cell holds only a few copies, and some counts can't pack evenly in it. So where the binding jumps, and by how much, depends on the cell as well as on the ligand. ", "known_errors": ["Against 9 binding energies of H, O and small molecules on Ru, Rh and Ir, derived from measurements, the mean absolute error was 0.33 eV (29% of the mean size) in rev-vdW-DF2, 0.49 (43%) in r²SCAN+rVV10, 0.33 (29%) in optB88-vdW and 0.29 (25%) in RPBE. In rev-vdW-DF2, all of them were too strong. RPBE's error is mostly that of NH₃ and two alkanes, which it binds too weakly or not at all. In rev-vdW-DF2, 7 differences between them of over 0.2 eV (0.61 on average) were 25% off, and 100% had the right sign. So rev-vdW-DF2 missed our pass mark (0.2 eV and 25%, with differences under 50% off and 85% right in sign). Trends between faces are barely tested. No measured case had a halogen, a precursor or a large ligand, or was on Mo or a compound.", "Against the 7 densest layers seen in vacuum on Ru and Rh, the mean absolute error was 0.10 of a layer (17% of the mean size) in rev-vdW-DF2, 0.14 (23%) in r²SCAN+rVV10, 0.10 (17%) in optB88-vdW and 0.08 (14%) in RPBE. Ours end where one more molecule binds by under 30 kT, partly at assumed temperatures, and Cl's and Br's were 56% and 31% too dense in rev-vdW-DF2, though slow sticking may limit the measured ones. Against 2 measured falls of binding with coverage on Ru, the mean absolute error was 0.18 eV (41% of the mean size) in rev-vdW-DF2, 0.15 (34%) in r²SCAN+rVV10, 0.18 (40%) in optB88-vdW and 0.07 (16%) in RPBE. So rev-vdW-DF2 met our pass mark (20% in the layers, and 0.2 eV and 50% in the falls). No measured case was of a large ligand, or on Mo or a compound.", "For 42 random fragments and faces, a search twice as long from another seed differed by 0.010 eV a copy on average over 216 counts (4% of their mean change with coverage), and 0.24 at worst, where no atom of the slab had moved by over 0.8 Å. Where one had, it was 0.037 eV a copy on average over 69 counts (11% of their mean change with coverage), and 0.23 at worst.", "In 54 random cases with no spin in the narrower cells, VASP's r²SCAN+rVV10 gave the changes in a copy's mean energy with coverage within 0.011 eV of this program's on average (2.4% of their mean size), and 0.05 eV at worst."], "search": "At each count the learned potential PET-MAD began 64 to 96 relaxations, of ordered and random arrangements and of changes to the lowest. Another learned potential also ranked the lowest, with short anneals. DFT relaxed up to 5 of each count, and a lower one may exist.", "reaction": "6 CH4(g) → (MeCp)* + 8.5 H2(g)", "how_to_read": "A further copy's energy is the mean for those added since the row before. Structures have z from the clean slab's highest atom, and leave out H. Distances between copies leave out H.", "clean_face_in_rev-vdW-DF2": {"sides_Å": [[13.64, 0.0], [-6.82, 11.82]], "repeats_of_its_smallest_cell": 25, "work_function_eV": 5.75, "highest_atoms_Å": "Ir 0.00 0.00 -2.18; Ir -1.36 2.36 -2.18; Ir -2.73 4.72 -2.18; Ir -4.09 7.09 -2.18; Ir -5.45 9.45 -2.18; Ir 2.73 0.00 -2.18; Ir 1.37 2.36 -2.18; Ir 0.00 4.72 -2.18; Ir -1.36 7.09 -2.18; Ir -2.73 9.45 -2.18; Ir 5.46 0.00 -2.18; Ir 4.10 2.36 -2.18; Ir 2.73 4.72 -2.18; Ir 1.37 7.09 -2.18; Ir 0.00 9.45 -2.18; Ir 8.19 0.00 -2.18; Ir 6.82 2.36 -2.18; Ir 5.46 4.72 -2.18; Ir 4.10 7.09 -2.18; Ir 2.73 9.45 -2.18; Ir 10.92 0.00 -2.18; Ir 9.55 2.36 -2.18; Ir 8.19 4.72 -2.18; Ir 6.82 7.09 -2.18; Ir 5.46 9.45 -2.18; Ir 0.00 1.57 0.00; Ir -1.36 3.94 0.00; Ir -2.73 6.30 0.00; Ir -4.09 8.66 0.00; Ir -5.46 11.03 0.00; Ir 2.73 1.57 0.00; Ir 1.37 3.94 0.00; Ir 0.00 6.30 0.00; Ir -1.36 8.66 0.00; Ir -2.73 11.03 0.00; Ir 5.46 1.57 0.00; Ir 4.09 3.94 0.00; Ir 2.73 6.30 0.00; Ir 1.37 8.66 0.00; Ir 0.00 11.03 0.00; Ir 8.19 1.57 0.00; Ir 6.82 3.94 0.00; Ir 5.46 6.30 0.00; Ir 4.09 8.66 0.00; Ir 2.73 11.03 0.00; Ir 10.92 1.57 0.00; Ir 9.55 3.94 0.00; Ir 8.19 6.30 0.00; Ir 6.82 8.66 0.00; Ir 5.46 11.03 0.00"}, "layers": [{"copies": 1, "per_nm²": 0.6, "each_further_copy_eV": {"rev-vdW-DF2": 4.04, "r²SCAN+rVV10": 4.49, "optB88-vdW": 4.16, "RPBE": 6.37, "range": "2.33 eV, 49% of their mean size (0.45 eV without RPBE)", "signs": "agree"}, "in_rev-vdW-DF2": {"copies_by_their_bonds": {"C to 1 Ir (×5)": 1}, "bonds_to_the_slab_Å": {"C–Ir": "2.13 to 2.23"}, "mean_bader_charge_e": -0.04, "work_function_eV": 4.93, "largest_move_of_a_slab_atom_Å": 0.21, "structure_Å": "C 11.20 8.91 2.99; C 10.20 8.07 2.25; C 10.40 6.59 2.12; C 9.04 5.99 2.18; C 8.06 7.04 2.22; C 8.78 8.34 2.23"}}, {"copies": 2, "per_nm²": 1.2, "each_further_copy_eV": {"rev-vdW-DF2": 4.25, "r²SCAN+rVV10": 4.72, "optB88-vdW": 4.37, "RPBE": 6.61, "range": "2.36 eV, 47% of their mean size (0.47 eV without RPBE)", "signs": "agree"}, "mean_of_all_copies_eV": {"rev-vdW-DF2": 4.15, "r²SCAN+rVV10": 4.6, "optB88-vdW": 4.26, "RPBE": 6.49}, "in_rev-vdW-DF2": {"copies_by_their_bonds": {"C to 1 Ir (×5)": 2}, "bonds_to_the_slab_Å": {"C–Ir": "2.13 to 2.21"}, "to_the_nearest_other_copy_Å": "3.85", "mean_bader_charge_e": -0.12, "work_function_eV": 4.43, "largest_move_of_a_slab_atom_Å": 0.19, "structure_Å": "C 6.02 6.01 3.11; C 5.01 6.57 2.13; C 4.78 8.06 2.17; C 3.37 8.35 2.22; C 2.64 7.05 2.22; C 3.62 6.00 2.17; C -0.86 8.37 3.13; C -1.84 8.94 2.13; C -2.05 10.43 2.17; C -3.45 10.74 2.22; C -4.20 9.45 2.22; C -3.24 8.38 2.17"}}, {"copies": 3, "per_nm²": 1.9, "each_further_copy_eV": {"rev-vdW-DF2": 4.41, "r²SCAN+rVV10": 4.89, "optB88-vdW": 4.51, "RPBE": 6.81, "range": "2.40 eV, 47% of their mean size (0.48 eV without RPBE)", "signs": "agree"}, "mean_of_all_copies_eV": {"rev-vdW-DF2": 4.23, "r²SCAN+rVV10": 4.7, "optB88-vdW": 4.35, "RPBE": 6.6}, "in_rev-vdW-DF2": {"copies_by_their_bonds": {"C to 1 Ir (×5)": 3}, "bonds_to_the_slab_Å": {"C–Ir": "2.13 to 2.21"}, "to_the_nearest_other_copy_Å": "3.85", "mean_bader_charge_e": -0.17, "work_function_eV": 4.01, "largest_move_of_a_slab_atom_Å": 0.19, "structure_Å": "C 6.02 6.00 3.10; C 5.02 6.57 2.12; C 4.79 8.05 2.17; C 3.38 8.34 2.23; C 2.65 7.04 2.22; C 3.63 5.99 2.17; C 0.49 1.28 3.14; C -0.49 1.86 2.13; C -0.70 3.34 2.17; C -2.11 3.65 2.22; C -2.86 2.36 2.22; C -1.89 1.29 2.17; C -0.85 8.36 3.12; C -1.84 8.93 2.12; C -2.04 10.42 2.16; C -3.44 10.74 2.22; C -4.19 9.46 2.22; C -3.24 8.38 2.17"}}, {"copies": 4, "per_nm²": 2.5, "each_further_copy_eV": {"rev-vdW-DF2": 4.56, "r²SCAN+rVV10": 5.05, "optB88-vdW": 4.61, "RPBE": 7.26, "range": "2.70 eV, 50% of their mean size (0.49 eV without RPBE)", "signs": "agree"}, "mean_of_all_copies_eV": {"rev-vdW-DF2": 4.32, "r²SCAN+rVV10": 4.79, "optB88-vdW": 4.41, "RPBE": 6.76}, "in_rev-vdW-DF2": {"copies_by_their_bonds": {"C to 1 Ir (×5)": 4}, "bonds_to_the_slab_Å": {"C–Ir": "2.12 to 2.21"}, "to_the_nearest_other_copy_Å": "3.45 to 3.64", "mean_bader_charge_e": -0.23, "work_function_eV": 3.66, "largest_move_of_a_slab_atom_Å": 0.23, "structure_Å": "C 5.34 4.75 3.07; C 6.06 5.80 2.27; C 5.63 7.17 2.20; C 6.82 8.08 2.10; C 8.00 7.17 2.17; C 7.55 5.80 2.22; C 1.38 6.86 3.08; C 0.12 7.00 2.28; C -0.88 5.96 2.19; C -2.25 6.55 2.09; C -2.03 8.03 2.18; C -0.62 8.31 2.23; C 1.49 2.46 3.08; C 2.03 1.31 2.28; C 3.44 0.99 2.19; C 3.63 -0.49 2.09; C 2.25 -1.06 2.17; C 1.29 0.01 2.23; C 10.77 -1.56 3.13; C 10.24 -0.44 2.29; C 10.98 0.86 2.23; C 10.01 1.93 2.16; C 8.64 1.35 2.08; C 8.83 -0.12 2.19"}}, {"copies": 5, "per_nm²": 3.1, "each_further_copy_eV": {"rev-vdW-DF2": 7.37, "r²SCAN+rVV10": 8.04, "optB88-vdW": 7.29, "RPBE": 9.72, "range": "2.43 eV, 30% of their mean size (0.75 eV without RPBE)", "signs": "agree"}, "mean_of_all_copies_eV": {"rev-vdW-DF2": 4.93, "r²SCAN+rVV10": 5.44, "optB88-vdW": 4.99, "RPBE": 7.35}, "in_rev-vdW-DF2": {"copies_by_their_bonds": {"C to 1 Ir (×5)": 4, "C to 1 Ir": 1}, "bonds_to_the_slab_Å": {"C–Ir": "2.10 to 2.29"}, "to_the_nearest_other_copy_Å": "2.98 to 3.38", "mean_bader_charge_e": -0.22, "work_function_eV": 3.69, "largest_move_of_a_slab_atom_Å": 0.25, "structure_Å": "C 3.84 7.33 5.55; C 3.01 7.03 4.35; C 1.92 6.06 4.31; C 1.40 6.01 3.05; C 2.13 6.97 2.18; C 3.13 7.56 3.10; C 9.70 7.03 3.15; C 10.27 5.92 2.31; C 11.69 5.70 2.20; C 11.99 4.24 2.08; C 10.67 3.58 2.15; C 9.63 4.56 2.26; C -0.28 9.70 3.15; C 0.53 10.64 2.29; C 0.20 12.04 2.18; C 1.44 12.86 2.08; C 2.56 11.88 2.17; C 2.02 10.55 2.24; C -4.14 11.24 3.08; C -5.37 11.56 2.27; C -6.44 10.60 2.15; C -7.76 11.27 2.08; C -7.44 12.74 2.19; C -6.02 12.91 2.25; C 4.21 2.51 3.19; C 4.83 3.55 2.30; C 6.32 3.68 2.21; C 6.60 5.09 2.10; C 5.36 5.87 2.06; C 4.28 4.86 2.19"}}, {"copies": 7, "per_nm²": 4.3, "each_further_copy_eV": {"rev-vdW-DF2": 8.11, "r²SCAN+rVV10": 8.89, "optB88-vdW": 7.99, "RPBE": 10.63, "range": "2.64 eV, 30% of their mean size (0.90 eV without RPBE)", "signs": "agree"}, "mean_of_all_copies_eV": {"rev-vdW-DF2": 5.84, "r²SCAN+rVV10": 6.42, "optB88-vdW": 5.85, "RPBE": 8.29}, "in_rev-vdW-DF2": {"copies_by_their_bonds": {"C to 1 Ir (×5)": 3, "C to 1 Ir": 2, "C to 1 Ir (×2)": 1, "C to 1 Ir (×3)": 1}, "bonds_to_the_slab_Å": {"C–Ir": "2.07 to 2.44"}, "to_the_nearest_other_copy_Å": "2.88 to 3.15", "mean_bader_charge_e": -0.23, "work_function_eV": 3.75, "largest_move_of_a_slab_atom_Å": 0.26, "structure_Å": "C 7.55 0.25 5.76; C 6.85 0.18 4.44; C 6.97 -0.79 3.48; C 6.11 -0.49 2.33; C 5.45 0.78 2.72; C 5.90 1.15 3.97; C 3.56 5.20 5.59; C 4.16 5.06 4.22; C 4.82 6.10 3.52; C 5.33 5.61 2.30; C 4.93 4.18 2.20; C 4.21 3.91 3.44; C 0.31 3.98 4.51; C 0.55 3.16 3.27; C -0.01 1.94 3.11; C 0.73 1.18 2.09; C 2.06 1.88 1.99; C 1.65 3.31 2.27; C 3.52 10.54 3.61; C 4.03 10.27 2.20; C 5.37 10.92 1.99; C 6.42 9.91 2.11; C 5.83 8.62 2.12; C 4.35 8.81 2.00; C -1.83 6.32 2.96; C -0.63 6.81 2.23; C -0.33 8.24 2.06; C 1.19 8.31 1.96; C 1.77 6.91 2.03; C 0.57 6.07 2.14; C -6.12 8.26 5.34; C -5.21 8.75 4.25; C -4.66 10.09 4.16; C -3.93 10.21 3.02; C -3.92 8.90 2.30; C -4.79 8.06 3.15; C 8.60 4.64 3.39; C 9.00 3.66 2.32; C 10.37 3.25 2.15; C 10.45 1.78 2.03; C 9.05 1.30 2.12; C 8.18 2.43 2.20"}}], "denser_layers": "The search stopped once further copies bound over 3.5 eV more weakly than a lone one on PET-MAD. Beyond 5 in the cell further copies bind over 3.5 eV more weakly than a lone one in rev-vdW-DF2, so those rows are forced packings. A real layer may saturate well before that.", "whether_the_methods_agree_on_further_copies": {"margin_eV": 0.05, "on_each_member's_sign": {"agree": 6, "disagree": 0}, "on_each_pair's_order": {"agree": 15, "disagree": 0}}, "run_times": ["a search for a fragment's layers with the learned potential PET-MAD (241 atoms): 2,875 s on 16 vCPUs (AMD EPYC).", "anneals by molecular dynamics, and relaxations with a learned potential, and not DFT, 6 runs (163 to 241 atoms): 93 to 171 s each on one shared H100.", "relaxations with a learned potential, and not DFT, 6 runs (163 to 241 atoms): 1 to 4 s each on one shared H100.", "rev-vdW-DF2 relaxation of a slab in our DFT code, 27 runs (150 to 241 atoms): 145 to 1,531 s each on 16 vCPUs (AMD EPYC, Intel Xeon).", "a run of our DFT code that needed more memory, 4 runs (150 to 189 atoms): 239 to 686 s each on 16 vCPUs (AMD EPYC, Intel Xeon).", "rev-vdW-DF2 single point on a slab in our DFT code, with a search for lower electronic states, 7 runs (150 to 241 atoms): 678 to 962 s each on 32 vCPUs (AMD EPYC, Intel Xeon).", "r²SCAN+rVV10 single point on a slab in our DFT code, with a search for lower electronic states, 4 runs (150 to 189 atoms): 475 to 687 s each on 16 vCPUs (AMD EPYC).", "optB88-vdW single point on a slab in our DFT code, with a search for lower electronic states, 4 runs (150 to 189 atoms): 189 to 251 s each on 16 vCPUs (AMD EPYC).", "RPBE single point on a slab in our DFT code, with a search for lower electronic states, 4 runs (150 to 189 atoms): 123 to 198 s each on 16 vCPUs (AMD EPYC).", "rev-vdW-DF2 single point on a slab in our DFT code, with a search for lower electronic states (150 atoms): 111 s on 16 vCPUs (AMD EPYC).", "r²SCAN+rVV10 single point on a slab in our DFT code, with a search for lower electronic states, 3 runs (202 to 241 atoms): 355 to 472 s each on 32 vCPUs (AMD EPYC).", "optB88-vdW single point on a slab in our DFT code, with a search for lower electronic states, 3 runs (202 to 241 atoms): 134 to 199 s each on 32 vCPUs (AMD EPYC).", "RPBE single point on a slab in our DFT code, with a search for lower electronic states, 3 runs (202 to 241 atoms): 103 to 289 s each on 32 vCPUs (AMD EPYC, Intel Xeon)."]}